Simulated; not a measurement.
{"formula": "BaSrCa2Ni", "space_group": "P4/mmm", "property": "relaxed structure and formation energy", "method": {"name": "r²SCAN", "program": "dft", "known_error": "On alloys and other crystals with few anions or none in our tests, it missed measured formation enthalpies by 0.05 eV per atom and volumes by 1.5% on average. Its competing phases and elements may have used any of our builds. Put on one zero, their energies agreed within 0.13 meV per atom in nine of ten, but about one magnetic run in fifty ended in another state."}, "notes": ["A learned potential took the relaxation's first steps, and DFT finished it. No distortion of lower symmetry was looked for, except any that an order of spins or orbitals brings, so the crystal may be unstable against one.", "The hull is built from a list of measured and predicted phases of these elements, in the same method. Most of those were relaxed by a learned potential and then loosely by DFT, which in a few left the potential's cell as it was.", "In our tests the cohesive energies of 22 transition metals missed by 0.4 eV per atom on average, and a compound carries its elements' errors in proportion.", "The states at the Fermi level are averaged over about 0.1 eV.", "Our list of phases has no other structure of this formula, so none was compared."], "values": {"formation_energy_eV_per_atom": 0.029, "energy_above_hull_meV_per_atom": 88, "cohesive_energy_eV_per_atom": 2.5, "band_gap_eV": 0.0, "states_at_fermi_level_per_eV_per_atom": 0.72, "unenhanced_sommerfeld_coefficient_mJ_per_K2_per_mol_of_atoms": 1.7, "density_g_per_cm3": 3.01, "volume_Å3_per_atom": 40.12, "magnetic_order": "none", "list_of_orders": [{"order": "parallel spins", "energy_meV_per_magnetic_atom": -9.5}, {"order": "no moments", "energy_meV_per_magnetic_atom": 0}], "dimensions_of_bonding": 3, "is_polar": false, "nearest_neighbours_Å": {"Ca–Ni": 2.89, "Ba–Ni": 3.01, "Ba–Sr": 4.08}, "neighbours": {"Ba": "2 Ni at 3.01 Å (180° apart) and 4 Sr at 4.08 Å", "Sr": "4 Ba at 4.08 Å and 8 Ca at 4.17 Å [cuboctahedron]", "Ca": "2 Ni at 2.89 Å (180° apart), 4 Ca at 4.08 Å, 4 Ba at 4.17 Å and 4 Sr at 4.17 Å", "Ni": "4 Ca at 2.89 Å and 2 Ba at 3.01 Å"}, "lowest_mixture_of_other_formulas": [{"formula": "Ca3Ni2", "space_group": "C2/m", "share_of_atoms": 0.5, "formation_energy_eV_per_atom": -0.102, "structure_is_from": "our own calculations"}, {"formula": "Sr2Ca", "space_group": "P-3m1", "share_of_atoms": 0.254, "formation_energy_eV_per_atom": -0.01, "structure_is_from": "our own calculations"}, {"formula": "Ba13Sr2", "space_group": "P-1", "share_of_atoms": 0.231, "formation_energy_eV_per_atom": -0.022, "structure_is_from": "Alexandria"}, {"formula": "Ca", "share_of_atoms": 0.015}], "energy_above_that_mixture_meV_per_atom": 88}, "structure": {"cell": {"a": 5.772, "c": 6.021}, "sites": [["Ba", "1a", 0, 0, 0], ["Sr", "1c", 0.5, 0.5, 0], ["Ca", "2e", 0, 0.5, 0.5], ["Ni", "1b", 0, 0, 0.5]], "relaxed_in": "r²SCAN", "before_relaxation": {"source": "a calculated one from the Alexandria database", "space_group": "P4/mmm", "cell": {"a": 5.76, "c": 6.063}, "sites": [["Ba", "1a", 0, 0, 0], ["Sr", "1c", 0.5, 0.5, 0], ["Ca", "2e", 0, 0.5, 0.5], ["Ni", "1b", 0, 0, 0.5]]}}, "notes_on_the_results": {"notes": ["The formation energy is relative to bcc Ba, fcc Sr (ferromagnetic in r²SCAN, unlike the real metal; the moments lower that metal by about 8 meV per Sr atom), fcc Ca and ferromagnetic fcc Ni.", "This is the lowest state found from seven collinear starts. The list's distances and energies, per Ni, are from rougher runs with fewer k-points, on the structure relaxed from parallel spins. With the two compared states relaxed and with the full k-points, the lowest of them loses its moments."]}, "run_times": {"relaxation_and_ground_state": ["The learned potential PET-OMat, first guess at the structure, which DFT may not use (5 atoms): 6 s on 4 vCPUs (AMD EPYC).", "r²SCAN single point, 11 runs: from 10 s (5 atoms, 150 k-points, light settings) to 2.1 min (10 atoms, 96 k-points, spin-polarised, light settings) on 4 vCPUs (Intel Xeon), summing to 7.2 min.", "r²SCAN relaxation (5 atoms, 192 k-points, 5 steps): 23 s on 4 vCPUs (Intel Xeon).", "r²SCAN relaxation, 4 runs: from 7 s (5 atoms, 432 k-points, 5 steps) to 40 s (10 atoms, 216 k-points, spin-polarised, 4 steps) on 16 vCPUs (Intel Xeon), summing to 2.1 min.", "r²SCAN single point with band energies (5 atoms, 250 k-points, bands at 125 k-points): 23 s on 4 vCPUs (Intel Xeon).", "Together these used 65 vCPU-minutes."]}}